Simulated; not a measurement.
{"formula": "Ag2GaAlO4", "space_group": "P-3m1", "property": "point defect", "of": {"defect": "Ga on Ag's site"}, "method": {"name": "HSE06 supercell at one k-point, with the atoms held where r²SCAN left them after a search in PBEsol, and corrected for its size", "program": "VASP 6.6.1, with our DFT code for the band gap and the permittivities, and pydefect 0.10.1 for the correction", "known_error": "This sort of defect wasn't checked systematically, but donors' levels deeper than 0.1 eV were 0.3 eV from measured ones on average, and anion vacancies' 0.5 eV."}, "notes": ["Charges from +2 to 0 were calculated, in a supercell of 96 atoms whose images lie 10.2 Å apart. There, at one mean-value k-point, away from Γ, VASP relaxed eight defect structures with PBEsol, and then, with r²SCAN, the best at each charge that the defect held. A relaxation stops, often at its first step in the second functional, once it is predicted to gain under 4 meV more in the first or 8 meV in the second, and that gain is counted. One that runs out of steps may have up to 50 meV left. The size correction (after Kumagai and Oba) uses a static permittivity of 8.2 to 11.4 by axis.", "Only the nearest neighbours are listed, so longer bonds may be left out.", "The remaining notes are on the crystal's structure and ground state.", "r²SCAN puts Cu's and Ag's filled d levels too high, so such a compound's gap is typically 0.8 to 1.5 eV too narrow, and can close."], "caution": "Some of these results are doubtful; see the notes after them.", "structure": {"cell": {"a": 2.931, "c": 12.349}, "sites": [["Ag", "2d", "1/3", "2/3", 0.253], ["Ga", "1a", 0, 0, 0], ["Al", "1b", 0, 0, 0.5], ["O", "2d", "1/3", "2/3", 0.0827], ["O", "2d", "1/3", "2/3", 0.4238]], "relaxed_in": "r²SCAN", "starting_structure": "a calculated one from the Open Quantum Materials Database"}, "values": {"host_band_gap_eV": 2.42, "stable_charges": [2, 1, 0], "further_charges_may_be_stable": true, "transition_levels": [{"charges": "+2/+1", "above_valence_band_eV": 0.95, "below_conduction_band_eV": 1.47}, {"charges": "+1/0", "above_valence_band_eV": 1.05, "below_conduction_band_eV": 1.37}]}, "ground_state": {"method": "r²SCAN", "program": "our DFT code", "energy_above_hull_meV_per_atom": 8, "magnetic_order": "none"}, "notes_on_the_results": {"notes": ["VASP then ran HSE06 on three of the defect's structures and on the perfect cell, with the atoms held. Those are the states that were stable in r²SCAN or might become so, and the hybrid hasn't tested any other charge. The valence-band top is the perfect cell's highest level, moved by r²SCAN's step from its k-point to the true top, and the gap of 2.4 eV is HSE06's by our DFT code.", "As the Fermi level rises through the gap, the defect's charge goes from +2 to +1, then 0. (+2/+1) lies 0.95 eV above the valence-band top and 1.47 eV below the conduction-band bottom. (+1/0) lies 1.05 eV above the valence-band top and 1.37 eV below the conduction-band bottom. No negative state was found to be stable in the gap.", "Counting from the valence-band top, the study from r²SCAN's energies, in the same gap, has (+2/+1) at 0.98 eV; (+1/0) at 1.24 eV.", "At a charge of +2, it has 2 O at 1.85 Å, where Ag had 2 O at 2.11 Å. At a charge of +1, with one unpaired electron and 57% of the atoms' spin on one Ga and two O, it has 2 O at 2.04 Å, where Ag had 2 O at 2.11 Å. At a charge of 0, it has 2 O at 2.13 to 2.17 Å, where Ag had 2 O at 2.11 Å.", "No run was made at a negative charge, since the search stops where PBEsol shows no level of the defect's own for more electrons, so such a state isn't ruled out.", "The charge +1 is stable by only 0.05 eV, which is within this method's error, so it may not be stable at all. HSE06 often makes so wide a gap too narrow, by a few tenths of an eV or, in the widest, by over 2 eV, so levels may lie further from one edge or both than is given, and one just inside the true gap may be missed."]}, "run_times": {"this_property": ["Our DFT code, r²SCAN single point (8 atoms, 128 k-points): 5 s on 4 vCPUs (AMD EPYC).", "Our DFT code, HSE06 single point with band energies (8 atoms, 225 k-points, bands at 3 k-points): 62 s on 16 vCPUs (AMD EPYC).", "Our DFT code, r²SCAN single point with band energies (8 atoms, 225 k-points, bands at 4 k-points): 7 s on 4 vCPUs (AMD EPYC).", "Our DFT code, r²SCAN DFPT Γ-point phonons, permittivity and Born charges with their ground state (8 atoms, 225 k-points, further k-points of its own for the field's response): 18 s on 16 vCPUs (AMD EPYC).", "pydefect, finite-size charge corrections, 9 runs: 2 to 4 s each on 4 vCPUs, summing to 23 s.", "Its runs, timed or not, include those on the perfect crystal, and the semilocal search for the defect's structures."]}}